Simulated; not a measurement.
{"formula": "Ag2HF3", "space_group": "P-1", "property": "orbital make-up of the electronic states", "method": {"name": "r²SCAN, with Löwdin's projections of the states", "program": "our DFT code", "known_error": "In our tests on 61 crystals, our DFT code and VASP agreed within 0.05 eV on a centre and 1 point on a share nine times in ten, but another choice of orbitals often changes a share by 10 to 60% of itself, and typically moves a centre by 0.1 eV, or by 0.3 for an early metal's d and 0.7 for a metal's p."}, "notes": ["Our DFT code projects the states on free atoms' orbitals, made orthogonal by Löwdin's method, and our own script averages over energy, so counts and shares are approximate.", "A shell's centre is the mean energy of the middle 80% of its filled states, over all its element's atoms, and its marks are the means around their 10% and 90% points. Its count includes its share of the bonds, so a formally empty shell has one too.", "What a shell has below the lowest energy that is counted, as in the 2s bands of N, O and F, is left out, so its count can be short.", "Energies are from the valence-band top, and states are counted down to −12 eV. A shell may have gaps between its marks, so its centre is a mean and needn't be a level. Weight in a distant band can pull a mark far out, and the centre too.", "The shares of the highest filled and the lowest empty state are means over any states that are degenerate with them. Those within 0.3 eV can differ, since a flatter band nearby can outweigh that state.", "The remaining notes are on the crystal's structure and ground state.", "r²SCAN puts Cu's and Ag's filled d levels too high, so such a compound's gap is typically 1 to 2 eV too narrow, and can close."], "caution": "Some of these results are doubtful; see the notes after them.", "structure": {"cell": {"a": 4.693, "b": 4.873, "c": 7.193, "alpha": 84.16, "beta": 72.69, "gamma": 74.08}, "sites": [["Ag", "2i", 0.0414, 0.2198, 0.0951], ["Ag", "2i", 0.2526, 0.2488, 0.4956], ["H", "2i", 0.4062, 0.727, 0.1928], ["F", "2i", 0.21, 0.7466, 0.5963], ["F", "2i", 0.2385, 0.6167, 0.1919], ["F", "2i", 0.4139, 0.1319, 0.8123]], "relaxed_in": "r²SCAN", "starting_structure": "a calculated one from the Alexandria database"}, "values": {"filled_shells": {"Ag 4d": {"electrons_per_atom": 9.9, "centre_eV": -1.42, "lower_mark_eV": -3.4, "upper_mark_eV": -0.4}, "H 1s": {"electrons_per_atom": 0.3, "centre_eV": -8.1, "lower_mark_eV": -8.2, "upper_mark_eV": -6.8}, "F 2p": {"electrons_per_atom": 5.7, "centre_eV": -4.15, "lower_mark_eV": -6.5, "upper_mark_eV": -1.9}}, "shares_within_0.3_eV_of_the_valence_band_top_percent": {"Ag 4d": 75, "F 2p": 23, "the rest": 2}, "shares_within_0.3_eV_of_the_conduction_band_bottom_percent": {"Ag 4d": 10, "F 2p": 5, "H 1s": 2, "the rest": 82}, "shares_of_the_highest_filled_state_percent": {"Ag 4d": 72, "F 2p": 28, "the rest": 1}, "shares_of_the_lowest_empty_state_percent": {"Ag 4d": 12, "F 2p": 3, "H 1s": 2, "the rest": 83}}, "ground_state": {"method": "r²SCAN", "program": "our DFT code", "energy_above_hull_meV_per_atom": 38, "magnetic_order": "none"}, "notes_on_the_results": {"notes": ["The rest of the states lies in shells that aren't named, such as most elements' outer s, or in no orbital, as between the atoms. At the conduction-band bottom it is so large that the named shells are a poor description. Most metals' empty p shells aren't projected on, so their neighbours' counts and shares take in part of that weight."]}, "run_times": {"this_property": ["Our DFT code, r²SCAN single point with density of states (12 atoms, 144 k-points, 1,248-point k-mesh for the density of states): 29 s on 16 vCPUs (Intel Xeon)."]}}